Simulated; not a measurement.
{"material": "amorphous Ge₃₅Sb₈Se₅₇", "nominal_atomic_percent": {"Ge": 35.0, "Sb": 8.0, "Se": 57.0}, "how_its_cells_were_made": "A learned potential (a NEP) cooled 6 melts of about 100 atoms (starting temperature 1200 K) at 0.7 K/ps, under 0.3 GPa, and another, PET-MAD, annealed them. VASP, in r²SCAN+rVV10 without spin, then relaxed each glass's atoms and volume at 0 K. The melts were cooled under a load, which was chosen to bring six trial glasses near their measured densities. So fast a quench leaves more disorder than a real glass has, and the composition may really crystallise or unmix.", "cells": 6, "density": {"method": "The volume that VASP's r²SCAN+rVV10 gave after the learned potential's quench.", "known_error": "It was about 4% under the measured density in 32 chalcogenide glasses and films.", "g_per_cm3": 4.65}, "thermal_conductivity": {"method": "Calculated by the harmonic theory of Allen and Feldman, in r²SCAN+rVV10 without spin, by our plane-wave PAW DFT code. That relaxed each cell's atoms again at its volume, to 0.003 eV/Å, and found its force constants by perturbation theory, at 300 eV and Γ. They were interpolated to 4×4×4 wavevectors, with the long-ranged forces of the Born charges. A mode's diffusivity sums its couplings to the others by the heat flux, and we gave that sum's delta function a Gaussian's standard deviation of 0.39 to 0.4 meV, which is four spacings of the lower half of the modes. The modes have Bose–Einstein statistics, and the structure is frozen at every temperature. Anharmonicity, the long free paths of sound waves, any electrons' heat and a film's interfaces are left out.", "known_error": "It usually reads low, and it failed its check on changes. For about 35 chalcogenide glasses and films at room temperature, it gave a median of about 0.75 of the measured value, and 0.6 to 1.15 for eight in ten. Most bulk selenides read about 0.7, as did Ge₂Sb₂Te₅, the best-measured film, while one laboratory's films and two Te-rich glasses mostly read high. It followed the changes among bulk Ge–Ga–Se glasses, but among like tellurides it did worse than assuming none. Other temperatures are unchecked, and many such glasses soften or crystallise below 600 K.", "numerical_tests": "In tests on about ten chalcogenide cells, another k-point moved the value at 300 K by up to 4%, and the recommended 500 eV by about 1% at most. Leaving out the Born charges' forces lowered it by 2 to 6%. VASP's force constants, with our own sum, gave 7% more in one cell. Twice the atoms moved GeSe₂'s by −1 ± 3%.", "cautions": ["Some of these results are doubtful; see the notes after them."], "at_300_k_w_per_m_k": 0.169, "its_standard_error_over_the_cells": 0.003, "by_cell_at_300_k_w_per_m_k": {"1": 0.173, "2": 0.164, "3": 0.172, "4": 0.174, "5": 0.174, "6": 0.158}, "thermal_diffusivity_at_300_k_mm2_per_s": 0.123, "by_temperature_w_per_m_k": {"100 K": 0.151, "150 K": 0.161, "200 K": 0.166, "250 K": 0.168, "300 K": 0.169, "400 K": 0.17, "500 K": 0.171, "600 K": 0.171}, "notes_on_the_results": {"cautions": ["In cell 4, some interpolated modes away from Γ are imaginary, and are left out."]}}, "minimum_thermal_conductivity": {"method": "Cahill and Pohl's formula, for comparison, with the speeds of sound from Voigt's averages of VASP's r²SCAN+rVV10 elastic constants. For those a learned potential proposed how the ions follow a strain.", "known_error": "It reads high. For about 35 chalcogenides, the value at 300 K was a median 1.3 times the measured one, and 1.1 to 2.1 for eight in ten. Such cells' Young's moduli average about 14% under the measured ones, so the speeds are probably a little low.", "longitudinal_and_transverse_speeds_km_per_s": [2.4, 1.3], "at_300_k_w_per_m_k": 0.29, "at_high_temperature_w_per_m_k": 0.3}, "thermodynamics": {"method": "Our harmonic sums over the same r²SCAN+rVV10 modes of our DFT code, at constant volume.", "known_error": "They weren't checked against measurements. They leave out anharmonicity, expansion, the glass transition and the configurational entropy.", "heat_capacity_j_per_g_k": {"100 K": 0.22, "150 K": 0.261, "200 K": 0.28, "250 K": 0.29, "300 K": 0.296, "400 K": 0.302, "500 K": 0.305, "600 K": 0.307}, "vibrational_entropy_at_300_k_j_per_k_and_mole_of_atoms": 41.1, "zero_point_energy_mev_per_atom": 25.9}, "vibrations": {"method": "Our sums over the same harmonic r²SCAN+rVV10 modes and Allen–Feldman diffusivities of our DFT code, with the cells pooled. A participation ratio is 1 where all atoms share a mode's energy equally.", "known_error": "They weren't checked against measurements. In four cells of various glasses, VASP's wavenumbers agreed within about 5 cm⁻¹ (root mean square). So small a cell describes the lowest band poorly, and overstates a localised mode's participation ratio.", "columns": ["per cent of the modes", "their mean diffusivity in mm²/s", "per cent of the conductivity at 300 K", "their mean participation ratio at Γ", "per cent of the infrared intensity at Γ, by the Born charges of every cell"], "by_wavenumber_per_cm": {"0 to 20": [2.0, 0.534, 9.2, 0.36, 0.2], "20 to 40": [7.6, 0.327, 21.1, 0.47, 1.5], "40 to 60": [10.2, 0.233, 20.2, 0.47, 2.6], "60 to 80": [11.0, 0.166, 15.4, 0.47, 3.9], "80 to 100": [10.7, 0.132, 11.9, 0.45, 5.4], "100 to 120": [8.7, 0.1, 7.3, 0.39, 6.4], "120 to 140": [5.3, 0.06, 2.6, 0.25, 6.5], "140 to 160": [4.4, 0.04, 1.4, 0.17, 7.4], "160 to 180": [5.4, 0.043, 1.9, 0.16, 10.2], "180 to 200": [7.8, 0.055, 3.4, 0.23, 14.4], "200 to 220": [7.4, 0.042, 2.4, 0.2, 9.5], "220 to 240": [4.5, 0.028, 1.0, 0.12, 7.3], "240 to 260": [4.3, 0.024, 0.8, 0.11, 7.7], "260 to 280": [4.5, 0.02, 0.7, 0.1, 7.2], "280 to 300": [4.1, 0.018, 0.5, 0.08, 5.8], "300 to 320": [2.2, 0.016, 0.3, 0.06, 4.0]}}, "dielectric_response": {"method": "Perturbation theory in r²SCAN+rVV10 by our DFT code, on one shifted k-point, with the ions' part from the harmonic modes at Γ. One soft mode can dominate that part in a cell, so these are medians over every cell.", "known_error": "These weren't checked against measurements, and defect levels in a quenched cell's gap can inflate them. In 99 chalcogenide cells the electronic constant was a median 6% above that of a method in VASP, and the static one 9%. In cells 2, 4 and 5, the program warned that the k-points may be too few for this response.", "electronic_dielectric_constant": 9.23, "static_dielectric_constant": 19.1, "mean_born_charges_e": {"Ge": 2.28, "Sb": 2.82, "Se": -1.8}}, "run_times": ["r²SCAN+rVV10 relaxation, perturbation theory with a field and Allen–Feldman sums in our DFT code, 6 runs (100 atoms): 940 to 1,104 s each on 16 vCPUs (AMD EPYC)."]}